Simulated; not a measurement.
{"formula": "InPS4", "space_group": "P2_1/c", "property": "Bader charges", "method": {"name": "r²SCAN+rVV10, with Bader's analysis of the density", "program": "our DFT code", "known_error": "In our tests on over 100 crystals, our DFT code's and VASP's mean charges of an element differed by 0.01 e in the median, and by about 0.3 e at most, in perchlorates, where our DFT code's match a calculation with all the electrons."}, "notes": ["A Bader charge is not an oxidation state: in a salt it's usually smaller, and in an alloy it also counts how the atoms share the space.", "Our own script averages the atoms' charges, and gives any maximum of the density on a bond between two like atoms of a non-metal or metalloid to those atoms.", "The remaining notes are on the crystal's structure and ground state.", "The gap in r²SCAN+rVV10 is typically 20 to 30% too narrow, by our tests."], "caution": "The crystal's structure or ground state is in some doubt; see the notes after the results.", "values": {"mean_charges_e": {"In": 1.38, "P": 1.49, "S": -0.72}, "mean_basin_volumes_Å3": {"In": 17.7, "P": 10.4, "S": 29.4}}, "structure": {"cell": {"a": 8.393, "b": 8.218, "c": 11.914, "beta": 134.8}, "sites": [["In", "4e", 0.1212, 0.0238, 0.3812], ["P", "4e", 0.1554, 0.2574, 0.6495], ["S", "4e", 0.1827, 0.7597, 0.982], ["S", "4e", 0.2351, 0.2146, 0.0224], ["S", "4e", 0.2814, 0.0446, 0.7764], ["S", "4e", 0.3035, 0.034, 0.2848]], "relaxed_in": "r²SCAN+rVV10", "starting_structure": "a guess, made by putting other elements into another crystal's structure, and relaxing or resizing it with learned potentials"}, "ground_state": {"method": "r²SCAN+rVV10", "program": "our DFT code", "energy_above_hull_meV_per_atom": 24, "magnetic_order": "none"}, "notes_on_the_results": {"notes": ["The remaining notes are on the crystal's structure and ground state.", "Another structure of this formula, a measured one (COD 2106498) in space group I-4, lies 23 meV per atom below the crystal."]}, "run_times": {"this_property": ["Our DFT code, r²SCAN+rVV10 single point with Bader charges (24 atoms, 90 k-points): 24 s on 16 vCPUs (AMD EPYC)."]}}